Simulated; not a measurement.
{"kind": "the pinning of a ferroelectric domain wall by a point defect", "material": "Hf₀.₅Zr₀.₅O₂ (ordered, in planes that alternate along c)", "phase": "the polar orthorhombic phase (Pca2₁), with its long axis a, its polar and spacer layers of oxygen stacked along b, and its polar axis c. Its non-polar parent is taken as the cubic fluorite", "condition": "on its own relaxed lattice", "wall": "180° wall on (100), with the tetragonal pattern kept and the polar layers in register", "domains": "B is A under the operation (−a,b,−c) about a cation's site of the cubic fluorite. The tetragonal pattern is the oxygen columns' alternating shift along a.", "route": "As the wall moves, each oxygen stays within its own tetrahedron of cations.", "defect": "Al in place of Hf paired with a vacancy of O, with a charge of +1", "site": "at (0, 0, 0) and (0.25, −0.25, 0.25) of the non-polar parent's cell. The oxygen's site has 3 cation neighbours in A and 3 in B", "method": "Plane-wave PAW DFT at 0 K, with no applied field and no zero-point energy, in our DFT code, whose builds are named with the runs below. The main method is r²SCAN+rVV10, on whose forces the structures were relaxed. The periodic cell has 192 sites and two walls, and is 42 Å long. Its vectors are held at the clean cell's, midway through a step. The defect repeats every 7.1 Å along the wall, one to 51 Å², and every energy is for that area. A uniform background balances its charge, with no correction. Its images make a charged sheet, whose field can attract a wall that is more polarisable than a domain. One wall was put at 6 places, 2.6 Å apart. At each, the defect began on its own site, wherever the switching had carried that, and its diffusion wasn't searched. Deep in a domain the defect lies 12.5 Å or more from either wall. Each time DFT relaxed it, the learned potential PET-MAD then relaxed 11 shaken copies, and DFT tried the lowest other forms that it found, and those from the wall's other places, if any. PET-MAD also relaxed up to 26 starts each time with one nearby oxygen moved by about 1 Å. DFT tried up to three low forms from those, and any like forms from the other places, short of a hop, which lowered 1 of the 8 structures, by up to 0.27 eV. Switching carries one part of the defect along, and a wall that leaves it behind wasn't calculated. At its lowest place, the host's moves and any empty site count from a clean cell whose wall lies only about there, which can shift them by 0.1 Å or more. A climbing elastic band joins each place to the next. It began on the clean wall's path, and on another too where PET-MAD found a lower one from other orders of the moving rows. The values in r²SCAN, PBEsol, LDA and HSE06 are single points on the main method's structures, stretched to each one's own lattice, which tend to agree better than separate relaxations would. Our DFT code's energies are on a shifted 2×2×1 k-mesh, at a cutoff of 540 eV (510 in HSE06). Its search for lower electronic states was on for each of those points, which were closed shells, without spin.", "numerical_checks": "For 55 cases in AlN, GaN and ZnO, a cell of 1.5 or 2 times the area, with longer columns, changed 54 bindings by 0.012 eV on average (7% of their mean size, and 0.15 eV at most, though some under 0.04 eV rose by half or more), and one by 0.22 eV, or 46% (GaN's N vacancy with a charge of +3, which took another form in the wider cell). But the barrier through the defect, less the clean wall's, fell in 46 of the 47 that have one, on average by about 100% of its mean size, and in nine enough to change its sign. For three defects in PbTiO₃, at 2.25 times the area, those two changes were 27% and 87%. For six at HfO₂'s Pbca wall, at twice the area, they were 7% and 104%, and for a charged vacancy the second changed sign. At another of HfO₂'s (010) walls three bindings fell by 8 to 38%, most for a charged vacancy that had held the wall partway through a step. So barriers, and such bindings, hold only for the cell that is named. Other walls of fluorites, and the niobates, hadn't been compared so. In 16 cases VASP's bindings on the same structures differed by 4% on average. Three times as many shaken copies changed none of 15 defects in AlN, HfO₂ and PbTiO₃ by over 1 meV, but shakes can miss a lower form altogether. Only fluorites can have had such starts, and the method says if they did. ", "lab_check": "No measured wall energy, barrier or binding energy was found for HfO₂ or ZrO₂, so these values are unchecked. Of the first twelve 180° walls calculated in Hf₀.₅Zr₀.₅O₂, the main method's lowest is the one that is locally Pbca, which is the one that has been imaged (PMC8814215). That is a weak test, since earlier calculations agree. A preprint's line scans find more La at two of HfO₂'s walls than in the domains (arXiv:2603.15041), and our mark, set beforehand, was that La paired with a vacancy binds by over 0.05 eV at more than half of the walls. It does so at four of the six that were calculated, one of them by only 0.07 eV, and the other two give no binding, since the vacancy hops. That too is weak, as it tests only a sign, and our rule for telling a hop was settled after those runs.", "doubts": ["The defect's own distortion blurs where the wall lies, so the wall's places are only numbered, as the bands join them. A wall can slide as it relaxes, and several starts can end as one, so the numbered places needn't be those where it was put, nor evenly spaced.", "A free wall's step shifts one domain by 0.6 Å against the other. The fixed cell hinders that, which favours places midway through a step.", "Some of these results are doubtful; see the notes after them."], "frame": "The wall lies in the xy plane, with the domain A above it and B below, and a step moves it upwards, so that B grows. From the non-polar parent, A's cations are shifted against its anions towards +x, and B's towards −x, and at a 90° wall both towards +z as well. A row is a line of atoms along x.", "energy_deep_in_B_less_that_deep_in_A_eV": {"r²SCAN+rVV10": 0.457, "r²SCAN": 0.361, "PBEsol": 0.369, "LDA": 0.466, "HSE06": 0.265}, "clean_wall's_barrier_eV": {"r²SCAN+rVV10": 0.281, "r²SCAN": 0.292, "PBEsol": 0.294, "LDA": 0.293, "HSE06": 0.297}, "as_the_wall_passes": {"states": ["defect deep in A", "wall at place 1", "top of band 1", "wall at place 2", "top of band 2", "wall at place 3", "top of band 3, after a hop", "wall at place 4, after a hop", "top of band 4", "wall at place 5, in a changed form", "defect deep in B"], "energies_eV": {"r²SCAN+rVV10": [0.0, -0.081, 0.141, -0.148, -0.05, -0.357, -0.165, -0.632, 0.398, 0.223, 0.457], "r²SCAN": [0.0, -0.078, 0.168, -0.128, 0.007, -0.311, -0.179, -0.653, 0.438, 0.268, 0.361], "PBEsol": [0.0, -0.067, 0.183, -0.114, 0.023, -0.299, -0.148, -0.556, 0.407, 0.256, 0.369], "LDA": [0.0, -0.07, 0.16, -0.136, -0.048, -0.337, -0.097, -0.524, 0.437, 0.302, 0.466], "HSE06": [0.0, -0.067, 0.188, -0.113, 0.03, -0.287, -0.189, -0.663, 0.459, 0.332, 0.265]}}, "in_r²SCAN+rVV10": {"clean_wall_energy_mJ_per_m2": 250, "single_domain": {"lattice_Å": {"a": 5.251, "b": 5.039, "c": 5.063}, "change_of_polarisation_as_the_wall_passes_by_Berry_phases_µC_per_cm2": 107.8}, "deep_in_A": {"Al in place of Hf": {"distances_to_the_nearest_counter_ions_Å": [1.81, 1.85, 1.87, 1.91, 2.13, 2.58, 2.97, 3.39], "Bader_charge": 2.59}, "a vacancy of O": {"distances_of_the_nearest_counter_ions_from_the_empty_site_Å": [2.15, 2.23, 2.36, 3.24]}, "from_the_first_part_to_the_second_Å": [0.76, -0.97, 2.01], "furthest_move_of_a_host_atom": "O, by 0.70 Å"}, "deep_in_B": {"Al in place of Hf": {"distances_to_the_nearest_counter_ions_Å": [1.81, 1.83, 1.85, 1.86, 2.25, 2.6, 2.84, 3.68], "Bader_charge": 2.59}, "a vacancy of O": {"distances_of_the_nearest_counter_ions_from_the_empty_site_Å": [2.15, 2.32, 2.59, 3.01]}, "from_the_first_part_to_the_second_Å": [1.52, -1.67, 1.99], "furthest_move_of_a_host_atom": "O, by 0.86 Å"}, "at_the_lowest_of_the_wall's_places": {"note": "The defect has left its named site here."}}, "from_the_last_filled_level_to_the_first_empty_one_on_the_k-mesh_deep_in_A_deep_in_B_and_at_the_lowest_place_eV": {"about": "The charged sheet bends the bands across this cell, which can narrow these by 1 eV or more, and in a squat cell its images can widen them. So they're neither the crystal's gap nor a lone defect's level.", "r²SCAN+rVV10": [3.43, 3.29, 3.89], "HSE06": [4.47, 4.34, 4.99], "with_the_walls_and_no_defect": {"r²SCAN+rVV10": 4.38, "HSE06": 5.51}}, "structure_in_r²SCAN+rVV10": {"about": "The atoms within 3.9 Å of the first-named part of the defect at the lowest of the wall's places, in Å from it. It has hopped there, and a vacancy's centre is still its old site.", "atoms": ["Al 0.000 0.000 0.000", "O -0.972 -1.181 -1.015", "O 1.014 1.181 -0.976", "O 0.709 0.804 1.522", "O 1.541 -1.102 -0.159", "O -1.432 1.235 -0.531", "O -1.709 0.920 2.164", "Zr 2.042 2.106 0.652", "Zr 2.326 -0.196 -1.958", "O 1.099 -1.766 2.310", "Hf -0.277 2.247 -2.245", "Zr -2.772 -0.129 -1.803", "Hf -0.278 -2.805 -2.169", "O 1.503 -1.845 -2.722", "O -1.526 0.860 -3.207", "Zr -2.848 2.187 0.778", "Zr 2.215 -2.852 0.778", "O 0.996 0.885 -3.498", "Hf -0.246 2.039 3.176", "O 3.531 1.247 -0.612", "O -3.617 -1.152 -0.100"]}, "notes_on_the_results": {"doubts": ["Deep in B the defect shifted 1 of the rows beside it by over a third of a reversal.", "In 2 of the 11 states, which are marked below, an atom has entered the vacancy's cage of counter-ions or gone over halfway to its site, or lies over 1.8 Å off the clean wall's path. Their energies include that hop, so no binding, barrier or difference between the domains is given that would rest on them.", "In 1 of the 7 relaxed structures, which are marked below, a host atom lies over 1 Å from its place in the clean cell, so the defect has changed its form there. Any value that rests on them includes that change, which in so narrow a cell can take in a whole layer of oxygen. Such a layer can be half reversed, so the wall's places are then only nominal, a lower form at one place may have been refused as another's, and one step's barrier isn't like for like with other defects'.", "The clean barrier in this cell is 11% below that of the same wall in its narrowest cell, for equal areas.", "Band 3 has a well on its way. Between its images the highest climbs, upwards and downwards, are 0.22 and 0.47 eV in r²SCAN+rVV10, while the other values count only its top and its ends."]}, "run_times": ["r²SCAN+rVV10 relaxation of the unit cell in our DFT code, with starts or steps proposed by the learned potential PET-MAD, and its Berry phases (12 atoms): 55 s on 8 vCPUs (AMD EPYC).", "r²SCAN+rVV10 relaxations and elastic bands of a clean wall in our DFT code, with starts or steps proposed by the learned potential PET-MAD and a rough term for long-range fields (96 atoms): 2,003 s on 16 vCPUs (AMD EPYC).", "r²SCAN+rVV10 single points in our DFT code, with a search for lower electronic states, 3 runs (96 to 192 atoms): 882 to 2,292 s each on 16 vCPUs (AMD EPYC, Intel Xeon).", "r²SCAN+rVV10 relaxations and elastic bands of the clean wall in the defect's cell, in our DFT code, with starts or steps proposed by the learned potential PET-MAD (192 atoms): 2,505 s on 32 vCPUs (AMD EPYC).", "r²SCAN+rVV10 relaxations of the defect with the wall at one place, in our DFT code, with starts or steps proposed by the learned potential PET-MAD, 8 runs (191 atoms): 392 to 955 s each on 16 vCPUs (AMD EPYC, Intel Xeon).", "r²SCAN+rVV10 relaxations in our DFT code, where the defect's forms at the wall's places differed, from each other's, 3 runs (191 atoms): 1,479 to 3,777 s each on 16 vCPUs (AMD EPYC, Intel Xeon).", "a search by the learned potential PET-MAD for forms of the defect with one anion moved far, and r²SCAN+rVV10 relaxations in our DFT code of any low ones, 8 runs (191 atoms): 212 to 507 s each on 16 vCPUs (AMD EPYC, Intel Xeon).", "r²SCAN+rVV10 elastic bands of one step of the wall, in our DFT code, with starts or steps proposed by the learned potential PET-MAD, 4 runs (191 atoms): 1,806 to 11,712 s each on 16 vCPUs (AMD EPYC, Intel Xeon).", "r²SCAN relaxation of the unit cell in our DFT code, with starts or steps proposed by the learned potential PET-MAD, and its Berry phases (12 atoms): 61 s on 8 vCPUs (AMD EPYC).", "r²SCAN single points in our DFT code, with a search for lower electronic states, 2 runs (191 to 192 atoms): 1,176 to 4,742 s each on 16 vCPUs (AMD EPYC, Intel Xeon).", "PBEsol relaxation of the unit cell in our DFT code, with starts or steps proposed by the learned potential PET-MAD, and its Berry phases (12 atoms): 62 s on 8 vCPUs (AMD EPYC).", "PBEsol single points in our DFT code, with a search for lower electronic states, 2 runs (191 to 192 atoms): 437 to 500 s each on 16 vCPUs (AMD EPYC, Intel Xeon).", "LDA relaxation of the unit cell in our DFT code, with starts or steps proposed by the learned potential PET-MAD, and its Berry phases (12 atoms): 55 s on 8 vCPUs (AMD EPYC).", "LDA single points in our DFT code, with a search for lower electronic states, 2 runs (191 to 192 atoms): 300 to 495 s each on 16 vCPUs (AMD EPYC, Intel Xeon).", "HSE06 relaxation of the unit cell in our DFT code, with starts or steps proposed by the learned potential PET-MAD (12 atoms): 60 s on 8 vCPUs (AMD EPYC).", "HSE06 single points in our DFT code, with a search for lower electronic states (192 atoms): 170 s on one H100.", "HSE06 single points in our DFT code, with a search for lower electronic states (191 atoms): 6,997 s on 32 vCPUs (Intel Xeon)."]}